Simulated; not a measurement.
{"formula": "TbErI6", "space_group": "C2", "property": "refractive index and optical absorption", "method": {"name": "r²SCAN+rVV10 by independent particles, moved to HSE06's gap, without excitons, local fields, phonons or spin–orbit coupling", "program": "our DFT code", "known_error": "We have no test with 4f electrons held in the core, and in our tests on 54 other crystals with direct gaps over 1.2 eV, it missed the refractive index measured below the gap by 3% on average."}, "notes": ["The onsets share the error of HSE06's gap. In our tests on six semiconductors with 4f electrons in the core, HSE06's gap was narrower than the measured one, mostly an edge of absorption, by 0.35 eV on average and by up to 0.6.", "Coordinates of k are in the reciprocal axes of the conventional cell.", "The remaining notes are on the crystal's structure and ground state.", "Tb and Er are calculated as trivalent, with their 4f electrons held in the core, so those moments and levels are left out. Their PAW files are pslibrary's, regenerated with an added f projector that was set by agreement with VASP.", "The gap in r²SCAN+rVV10 is usually too narrow, but the 4f levels that are left out, above all Pr's and Tb's, can really lie inside a wide gap, and make the real one narrower still.", "With spin–orbit coupling a gap in r²SCAN+rVV10 is usually too narrow, so it needn't be nearer the real one than the gap without.", "The ground state's values with spin–orbit coupling are our DFT code's without it, plus the changes that VASP finds in r²SCAN, since our DFT code can't add it with our PAW files that hold 4f electrons in the core."], "caution": "Some of these results are doubtful; see the notes after them.", "structure": {"cell": {"a": 7.47, "b": 12.926, "c": 7.413, "beta": 109.56}, "sites": [["Tb", "2a", 0, 0, 0], ["Er", "2a", 0, 0.3331, 0], ["I", "4c", 0.2393, 0.1683, 0.2526], ["I", "4c", 0.244, 0.3364, 0.7516], ["I", "4c", 0.2492, 0.9946, 0.7509]], "relaxed_in": "r²SCAN+rVV10", "starting_structure": "a calculated one from the Open Quantum Materials Database"}, "values": {"refractive_index_at_long_wavelengths": 2.09, "electronic_permittivity": 4.37, "refractive_index_at_589_nm": 2.18, "refractive_index_at_589_nm_by_polarisation": {"perpendicular to the ab plane": 2.15, "along a": 2.2, "along b": 2.2}, "birefringence_at_long_wavelengths": 0.035, "birefringence_at_589_nm": 0.047, "abbe_number": 16, "onset_of_direct_absorption_at_1_per_μm_eV": 3.98, "onset_above_band_gap_eV": 0.43, "onset_of_direct_absorption_at_10_per_μm_eV": 4.15, "direct_absorption_at_589_nm_per_μm": 0, "efficiency_of_an_ideal_solar_cell_0.5_μm_thick_by_direct_absorption_percent": 0.1}, "ground_state": {"method": "r²SCAN+rVV10", "program": "our DFT code", "energy_above_hull_meV_per_atom": 3, "magnetic_order_without_4f_moments": "none"}, "notes_on_the_results": {"notes": ["Every transition is moved up by 0.56 eV, which makes the least direct gap 3.55 eV, as in HSE06. That is also its band gap.", "The transition across r²SCAN+rVV10's least direct gap, at the zone-boundary point k = (0, 1, 0), is forbidden or nearly so: its Kane energy 2|p|²/m is under 0.01 eV. The first transition at that point whose mean Kane energy is 1 eV or more lies 0.55 eV higher.", "Direct absorption that is under 1 per μm, but can still matter in a thick piece, begins at the least direct gap of 3.55 eV.", "The polarisations' onsets lie close together: their spread, from where one reaches 1 per μm to where all do, is 0.06 eV.", "Up to 11 eV, the mean ε₂, smoothed by 0.1 eV, has peaks of 7.5 at 4.6 eV and 5.8 at 8.1 eV.", "Local fields would lower the index and the absorption most for light polarised perpendicular to its layers. In our tests on four layered semiconductors, that index less the one within the layers was 0.2 to 0.6 too high, so a large birefringence may be half the real one, and a small one many times too small or of the wrong sign. If p, d or f levels of I form a band edge, spin–orbit coupling mixes them, which can brighten a weak or forbidden transition, though not one that parity forbids. The 4f electrons of Tb and Er are held in the core, so every transition from or to them is missing, and the real crystal can absorb light below these onsets.", "Spin–orbit coupling, which is left out, narrows the least direct gap by an estimated 0.14 eV, and may move the onsets by as much.", "The remaining notes are on the crystal's structure and ground state.", "The ground state's band edges weren't searched for again with spin–orbit coupling, so its gap with that may be too wide."]}, "run_times": {"this_property": ["Our DFT code, HSE06 single point with band energies (8 atoms, 3×3×3 k-mesh, bands at 5 k-points): 2.1 min on 16 vCPUs (Intel Xeon).", "Our DFT code, r²SCAN+rVV10 single point with independent-particle optics (8 atoms, 60 k-points, 30-point k-mesh for the optics, 129 bands, k·p interpolation between the k-points): 3.7 min on 4 vCPUs (Intel Xeon).", "Our DFT code, r²SCAN+rVV10 single point with independent-particle optics (8 atoms, 60 k-points, 1 k-point for the optics, 32 empty bands): 2.0 min on 4 vCPUs (Intel Xeon).", "Together these used 57 vCPU-minutes."]}}